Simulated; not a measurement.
{"material": "amorphous Si₆₃C₂₃H₁₄ at 2.222 g/cm³", "nominal_atomic_percent": {"C": 23.0, "H": 14.0, "Si": 63.0}, "how_its_cells_were_made": "Learned potentials (NEPs) cooled 6 melts of about 113 atoms (starting temperature 2800 to 3400 K) at 6.2 to 100 K/ps, at the stated density. Of several coolings of each, the amorphous one of lowest energy was annealed by the learned potential PET-MAD. The amorphous ones were 1 from NEP89 and 5 from the NEP fitted to PBEsol. VASP, in r²SCAN+rVV10 without spin, then relaxed each glass's atoms at 0 K. Springs hindered gas molecules from forming while it was hot. The density is an input. So fast a quench leaves far more dangling bonds than a real film has, and the composition may really crystallise or unmix.", "cell": "Number 3 of 6. One cell's values scatter about the glass's.", "atoms_in_the_cell": {"C": 26, "H": 16, "Si": 72}, "structure": {"method": "A learned potential's quench, last relaxed in r²SCAN+rVV10 by our DFT code.", "cubic_cell_side_angstrom": 12.066, "positions_angstrom": {"C": [[7.45, 1.86, 6.37], [5.26, 0.03, 9.58], [5.8, 6.91, 10.49], [9.82, 3.43, 11.06], [7.96, 1.49, 3.19], [6.03, 2.82, 1.83], [8.7, 5.69, 9.35], [7.68, 1.27, 11.95], [9.93, 2.63, 8.13], [10.38, 0.54, 10.5], [10.46, 1.62, 1.48], [11.81, 5.48, 9.94], [4.78, 2.42, 11.33], [7.08, 4.5, 11.64], [4.2, 5.25, 0.6], [11.96, 4.33, 0.77], [7.58, 7.27, 4.56], [10.22, 2.52, 4.81], [0.7, 2.58, 10.23], [8.91, 4.23, 1.91], [5.87, 11.65, 2.06], [7.16, 2.47, 9.45], [8.9, 4.88, 6.24], [9.8, 6.35, 0.07], [6.9, 6.88, 1.41], [7.06, 4.08, 4.42]], "H": [[0.65, 0.32, 2.41], [8.21, 10.91, 9.97], [0.03, 6.52, 10.14], [2.5, 1.01, 5.02], [3.67, 6.73, 5.0], [3.58, 10.35, 1.27], [10.95, 9.06, 1.93], [8.89, 8.31, 2.17], [5.88, 8.81, 3.05], [2.3, 11.64, 3.13], [9.34, 11.25, 0.66], [5.69, 10.45, 7.4], [1.35, 7.11, 11.25], [3.73, 11.71, 7.28], [4.59, 8.03, 0.72], [6.25, 5.82, 6.41]], "Si": [[7.97, 10.61, 4.63], [5.07, 0.3, 3.71], [10.04, 5.27, 10.61], [10.81, 2.29, 9.89], [10.38, 5.69, 5.36], [3.27, 9.14, 10.35], [9.16, 11.81, 9.23], [11.8, 7.32, 6.6], [10.88, 9.08, 3.44], [5.48, 3.79, 0.35], [6.91, 10.18, 2.52], [9.55, 8.12, 11.46], [10.44, 10.48, 7.83], [8.14, 5.54, 0.79], [3.55, 8.19, 8.05], [7.58, 8.64, 5.9], [9.57, 4.61, 7.94], [4.45, 2.34, 2.76], [7.52, 3.32, 2.83], [11.55, 9.41, 11.36], [0.79, 8.24, 4.34], [9.45, 0.58, 0.11], [0.85, 3.48, 6.84], [6.92, 1.16, 1.61], [5.94, 3.74, 8.7], [8.75, 7.64, 9.28], [1.52, 8.44, 11.9], [0.77, 4.33, 11.07], [11.36, 6.07, 1.24], [7.86, 8.54, 1.07], [10.28, 3.37, 0.81], [5.14, 10.55, 10.56], [2.1, 2.39, 8.74], [5.35, 6.81, 0.3], [1.4, 8.88, 7.5], [11.04, 2.03, 6.57], [0.93, 3.72, 2.27], [6.14, 1.3, 10.54], [7.14, 0.73, 4.8], [5.75, 8.96, 7.51], [5.6, 2.47, 6.77], [0.29, 1.5, 1.57], [12.0, 11.62, 10.74], [11.46, 11.66, 6.11], [6.29, 7.15, 3.19], [8.01, 2.97, 11.05], [1.32, 1.3, 11.55], [8.47, 3.22, 5.45], [3.98, 6.92, 9.92], [9.81, 1.31, 3.28], [11.81, 5.28, 8.0], [2.92, 11.73, 4.48], [6.9, 5.43, 9.99], [4.58, 11.32, 0.71], [4.32, 5.86, 3.97], [0.17, 9.93, 9.17], [2.93, 5.41, 2.09], [3.07, 5.12, 11.09], [10.2, 11.19, 4.18], [1.41, 10.26, 5.6], [4.24, 0.71, 8.2], [7.38, 5.61, 5.45], [9.34, 7.31, 3.87], [8.26, 1.66, 8.16], [10.01, 5.36, 2.95], [11.62, 3.88, 4.46], [5.18, 3.7, 4.68], [9.62, 8.41, 7.23], [6.51, 8.54, 9.74], [3.6, 1.41, 0.36], [1.35, 7.29, 1.99], [3.94, 3.37, 9.87]]}}, "density": {"method": "It's an input.", "g_per_cm3": 2.22}, "pressure": {"method": "The static pressure at that density, in r²SCAN+rVV10 by our DFT code.", "known_error": "It was within 1.5 GPa of VASP's in 19 films. It depends on the quench, and isn't a prediction of a deposited film's stress.", "gpa": -4.3}, "thermal_conductivity": {"method": "Calculated by the harmonic theory of Allen and Feldman, in r²SCAN+rVV10 without spin, by our plane-wave PAW DFT code. That relaxed the cell's atoms again at its volume, to 0.003 eV/Å, and found its force constants by perturbation theory, at 500 eV and the k-point (¼, ¼, ¼). They were interpolated to 4×4×4 wavevectors, with the long-ranged forces of the Born charges. A mode's diffusivity sums its couplings to the others by the heat flux, and we gave that sum's delta function a Gaussian's standard deviation of 1.2 meV, which is four spacings of the lower half of the modes. The modes have Bose–Einstein statistics, and the structure is frozen at every temperature. Anharmonicity, the long free paths of sound waves, any electrons' heat and a film's interfaces are left out.", "known_error": "It failed its check, and can read far too low. For 17 films of silicon nitride, silicon and carbon at room temperature, it gave a median 0.7 of the measured value, and 0.4 to 1.0 for eight in ten. It told them apart no better than one constant does. Hydrogenated silicon came out at a third of the measured value, and a bulk diamond-like carbon at under a tenth. Three carbon films read 0.8 to 1.5 at room temperature, and 0.4 to 0.9 at 100 K.", "cautions": ["Some of these results are doubtful; see the notes after them."], "at_300_k_w_per_m_k": 0.65, "along_x_y_and_z_at_300_k_w_per_m_k": [0.632, 0.617, 0.701], "by_temperature_w_per_m_k": {"100 K": 0.339, "150 K": 0.474, "200 K": 0.559, "250 K": 0.614, "300 K": 0.65, "400 K": 0.693, "500 K": 0.716, "600 K": 0.73}, "notes_on_the_results": {"cautions": ["In this cell, halving or doubling the Gaussian changes the value at 100 K by 14%."]}}, "dielectric_response": {"method": "Perturbation theory in r²SCAN+rVV10 by our DFT code, on a shifted 2×2×2 mesh, with the ions' part from the harmonic modes at Γ. One soft mode can dominate that part in a cell.", "known_error": "These weren't checked against measurements, and defect levels in a quenched cell's gap can inflate them. In 16 cells the electronic constant was a median 7% above that of a method in VASP, and the static one 11%.", "electronic_dielectric_constant": 11.8, "static_dielectric_constant": 14.9, "mean_born_charges_e": {"C": -2.94, "H": -0.63, "Si": 1.2}}, "run_times": ["r²SCAN+rVV10 relaxation, perturbation theory with a field and Allen–Feldman sums in our DFT code (114 atoms): 1,823 s on 16 vCPUs (AMD EPYC)."]}